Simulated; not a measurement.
{"formula": "C12H9Br2IN2Zn", "space_group": "P-1", "property": "effective masses", "method": {"name": "r²SCAN+rVV10 without spin–orbit coupling or phonons, as the bare bands' conductivity masses, averaged over each edge's carriers at 300 K", "program": "The DFT code and BoltzTraP2 26.3.1"}, "notes": ["A carrier's mass is the harmonic mean over directions.", "The distance to the next band is the least at one k-point, among the states within 0.1 eV of the edge.", "A density-of-states mass gives the effective density of states at 300 K, and can lie under the conductivity mass where a band isn't parabolic.", "Spin–orbit coupling on its heavy atoms can change the masses markedly.", "Values are capped at 50 mₑ. A heavier mass is only rough, and the interpolation's noise can make it far too light.", "Coordinates of k are in the reciprocal axes of the conventional cell."], "caution": "The crystal's structure or ground state is in some doubt; see the notes after the results.", "values": {"electron_mass_mₑ": 5.5, "electron_masses_by_direction_mₑ": {"at 12° from the normal to the ac plane": 2.8, "at 17° from the normal to the bc plane": 8.0, "at 7° from c": 17}, "electron_density_of_states_mass_mₑ": 4.6, "effective_density_of_conduction_states_at_300_K_per_cm3": 2.5e+20, "conduction_bottom_at": "zone-boundary point k = (0.5, 0, 0.5)", "distance_to_the_next_conduction_band_eV": 0.05, "hole_mass_mₑ": 7.8, "hole_masses_by_direction_mₑ": {"along a": 2.9, "at 21° from the normal to the ab plane": 36, "at 20° from the normal to the ac plane": "over 50"}, "hole_density_of_states_mass_mₑ": 7.2, "effective_density_of_valence_states_at_300_K_per_cm3": 4.8e+20, "valence_top_at": "zone-boundary point k = (0.5, 0.5, 0.5)", "distance_to_the_next_valence_band_eV": 0.14}, "structure": {"cell": {"a": 7.586, "b": 8.748, "c": 11.159, "alpha": 88.18, "beta": 71.34, "gamma": 86.34}, "sites": [["N", "2i", 0.0469, 0.0269, 0.2383], ["N", "2i", 0.2498, 0.9429, 0.0027], ["H", "2i", 0.0354, 0.4418, 0.3491], ["H", "2i", 0.1379, 0.0216, 0.5875], ["H", "2i", 0.1564, 0.7549, 0.5068], ["H", "2i", 0.2339, 0.3649, 0.1336], ["H", "2i", 0.2652, 0.6579, 0.9329], ["H", "2i", 0.3554, 0.1612, 0.9744], ["H", "2i", 0.4021, -0.0046, 0.4135], ["H", "2i", 0.4365, 0.1085, 0.7933], ["H", "2i", 0.4264, 0.5536, 0.7217], ["Zn", "2i", 0.1022, 0.815, 0.1576], ["C", "2i", 0.0378, 0.3252, 0.3186], ["C", "2i", 0.0588, 0.9319, 0.6458], ["C", "2i", 0.0681, 0.7836, 0.6019], ["C", "2i", 0.1499, 0.2827, 0.1982], ["C", "2i", 0.1511, 0.1324, 0.161], ["C", "2i", 0.2633, 0.0806, 0.0359], ["C", "2i", 0.3402, 0.7334, 0.8573], ["C", "2i", 0.3443, 0.8892, 0.8802], ["C", "2i", 0.4363, 0.9864, 0.7808], ["C", "2i", 0.4306, 0.6744, 0.7379], ["C", "2i", 0.4736, 0.2286, 0.3589], ["C", "2i", 0.472, 0.0727, 0.3378], ["I", "2i", 0.3331, 0.311, 0.5413], ["Br", "2i", 0.1203, 0.3432, 0.8677], ["Br", "2i", 0.3135, 0.6736, 0.2396]], "relaxed_in": "r²SCAN+rVV10", "starting_structure": "a measured one from the Crystallography Open Database"}, "ground_state": {"method": "r²SCAN+rVV10", "program": "dft", "energy_above_hull_meV_per_atom": 246, "magnetic_order": "none"}, "notes_on_the_results": {"notes": ["Holes, whose edge lies at the zone-boundary point k = (0.5, 0.5, 0.5): 2.89 mₑ along a, 35.9 at 21° from the normal to the ab plane and 86 at 20° from the normal to the ac plane, with a harmonic mean of 7.77. Their density-of-states mass, with all bands and valleys, is 7.18 mₑ. At the edge's own wavevector, the next band lies 0.28 eV lower. Among the states within 0.1 eV of the edge, that vertical distance falls to about 0.14 eV.", "The remaining notes are on the crystal's structure and ground state.", "In our tests on crystals of molecules, so narrow a gap in r²SCAN+rVV10 was typically 25 to 40% narrower than HSE06's, which may itself be too narrow."], "on_the_method": {"known_error": "We have no test on crystals of molecules or on bands as narrow as its electrons' and holes', whose masses depend strongly on the functional, and whose real carriers often hop as small polarons."}}, "run_times": {"this_property": ["r²SCAN+rVV10 single point with band energies, 4 runs (54 atoms, 18 k-points): from 33 s (bands at 46 k-points) to 87 s (bands at 320 k-points) on 16 vCPUs (Intel Xeon), summing to 4.7 min.", "BoltzTraP2, band interpolation and Boltzmann transport (54 atoms, 7 bands, 301 irreducible k-points): 3 s on 4 vCPUs (Intel Xeon).", "Together these used 76 vCPU-minutes."]}}